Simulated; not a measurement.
{"formula": "CaTi2O4", "space_group": "Cmcm", "property": "a calculation that gave no result", "of": {"calculation": "a core-hole calculation", "settings": {"element": "O", "functional": "hse06"}}, "method": {"name": "a core-hole calculation in HSE06, for the crystal as relaxed in r²SCAN+U (U = 1.4 eV on Ti)", "program": "dft"}, "notes": ["The remaining notes are on the crystal's structure and ground state.", "r²SCAN+U can choose the wrong magnetic order, or give one to a crystal that really has none.", "A U can give moments to a compound with one d electron that really has none, as it does the metal SrVO₃, and VO₂, whose ions really pair."], "caution": "The crystal's structure or ground state is in some doubt; see the notes after the results.", "structure": {"cell": {"a": 3.094, "b": 10.025, "c": 9.986}, "sites": [["Ca", "4c", 0, 0.1142, 0.25], ["Ti", "8f", 0, 0.368, 0.0678], ["O", "4a", 0, 0, 0], ["O", "4c", 0, 0.4408, 0.25], ["O", "8f", 0, 0.2722, 0.6072]], "relaxed_in": "r²SCAN+U (U = 1.4 eV on Ti)", "starting_structure": "a measured one from the Crystallography Open Database"}, "ground_state": {"method": "r²SCAN+U", "program": "dft", "energy_above_hull_meV_per_atom": 0, "magnetic_order": "antiferromagnetic"}, "notes_on_the_results": {"notes": ["The electrons did not reach self-consistency.", "The remaining notes are on the crystal's structure and ground state.", "Only estimates put some other structures of this formula higher, so one may still be lower. They rest on stored DFT results in the DFT code's r²SCAN+U+rVV10, shifted by a fit to the scale of the DFT code's r²SCAN+U. Only the shift depends on structures that a learned potential relaxed.", "The lowest calculated mixture of competing phases rests on the fitted energy of Ti, with which that metal's compounds are usually off by 0.1 eV for each of its atoms, and seldom by over 0.3. Alloys and other metal-rich compounds of Ti are left out in r²SCAN+U, and one of them might lower the mixture."]}, "run_times": {"this_calculation": ["HSE06 single point (28 atoms, 36 k-points, spin-polarised): 9.1 min on 16 vCPUs (AMD EPYC).", "PBEsol+U DFPT permittivity and Born charges with their ground state (28 atoms, 60 k-points, 144-point k-mesh for the field's response in a reduced basis, spin-polarised): 7.1 min on 16 vCPUs (AMD EPYC).", "pydefect, image-charge correction: 1 s on 4 vCPUs (AMD EPYC).", "HSE06 ΔSCF core-level binding energy from a ground state and a core-hole run, with its SCF unconverged (84 atoms, 12 k-points, spin-polarised): 12 min on 32 vCPUs (AMD EPYC).", "Together these used 11 vCPU-hours."]}}